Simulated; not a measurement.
{"formula": "PuCdSb2", "space_group": "P4/nmm", "property": "electric field gradients and quadrupole couplings", "method": {"name": "r²SCAN+rVV10", "program": "dft", "known_error": "In our tests on 74 crystals, none a known magnet or with a U, 83 quadrupole couplings lay typically 10% from the measured ones, but small ones can be far off, and in four salts with nearly degenerate d orbitals Fe's Mössbauer splittings were mostly 1.6 to 3 times too large."}, "notes": ["The gradients are for atoms at rest. Vzz is the tensor's principal value of largest size. A coupling is the size of eQVzz/h, for the isotope's tabulated quadrupole moment Q (Stone, IAEA, INDC(NDS)-0833, 2021). A site's number counts its element's sites in the structure's order.", "Spin–orbit coupling is left out, which can move the gradients at and beside Pu and Sb. In our tests it moved some heavy elements' by next to nothing, and Bi's in Bi₂Se₃ by over half.", "The gradients are those of the magnetic state, whose order, uneven filling of the orbitals or slight distortion can give a site a gradient or an asymmetry that the structure's symmetry forbids. Where it makes a site's atoms differ, the largest is given. An NQR line leaves out the hyperfine field of that order, which would split it.", "The remaining notes are on the crystal's structure and ground state.", "A partly filled 5f shell has several states in r²SCAN, and a calculation can end in one that is up to 0.1 eV per atom above the lowest, with another gap and another ranking of the magnetic orders. In our tests, r²SCAN's volumes for metals with moments on plutonium ran from 6% too small to 10% too large.", "The ground state's moments on plutonium are the spins alone, without the orbital moments that spin–orbit coupling brings. The real moments on plutonium, and their order, may be quite different, and in many such metals they vanish.", "DFT can miss strong correlation in the 5f bands of plutonium, so the real states at the Fermi level may be quite different.", "r²SCAN+rVV10 can give a metal moments that are too large, or that the real one lacks, and can choose the wrong order."], "caution": "Some of these results are doubtful; see the notes after them.", "structure": {"origin_choice": 2, "cell": {"a": 4.417, "c": 10.53}, "sites": [["Pu", "2c", 0.25, 0.25, 0.2699], ["Cd", "2a", 0.75, 0.25, 0], ["Sb", "2b", 0.75, 0.25, 0.5], ["Sb", "2c", 0.25, 0.25, 0.8051]], "relaxed_in": "r²SCAN+rVV10", "starting_structure": "a calculated one from the Alexandria database"}, "values": {"sites": {"Pu": {"Vzz_1e21_V_per_m2": null}, "Cd": {"Vzz_1e21_V_per_m2": -3.25, "asymmetry": 0.0}, "Sb1": {"Vzz_1e21_V_per_m2": -33.1, "asymmetry": 0.0, "Vzz_axis": "along c", "isotope": "121Sb", "quadrupole_coupling_size_MHz": 434, "highest_NQR_line_MHz": 130}, "Sb2": {"Vzz_1e21_V_per_m2": 26.4, "asymmetry": 0.0, "Vzz_axis": "along c", "isotope": "121Sb", "quadrupole_coupling_size_MHz": 347, "highest_NQR_line_MHz": 104}}}, "ground_state": {"method": "r²SCAN+rVV10", "program": "dft", "energy_above_hull_meV_per_atom": 0, "magnetic_order": "antiferromagnetic"}, "notes_on_the_results": {"notes": ["In 10²¹ V/m², Vzz comes out as +4.91 (asymmetry 0.00) at Pu. That isn't given as a value, since the f shell may be partly filled, and this calculation can't be relied on for which of its orbitals are filled.", "By Löwdin's projections, Sb1's p orbital along the axis of Vzz holds 1.29 electrons, and the two across it 0.98 each on average; Sb2's p orbital along the axis of Vzz holds 1.17 electrons, and the two across it 1.29 each on average. These counts move charge from anions to cations, so they compare only between sites with like neighbours, and to about 0.03 electron. In our tests such counts followed large changes of a gradient, but not always those of about 10%.", "At Cd, a coarser mesh of k-points may change the gradient by up to a quarter, or by 0.04 × 10²¹ V/m² where it is small.", "The remaining notes are on the crystal's structure and ground state.", "Spin–orbit coupling takes the ground state's density of states at the Fermi level from 0.57 to 1.00 per eV per atom. So large a change may come from a sharp peak, and is then unreliable."]}, "run_times": {"this_property": ["r²SCAN+rVV10 single point with electric field gradients, 2 runs (16 atoms, spin-polarised): 58 s (484 k-points) and 71 s (256 k-points) on 16 vCPUs (Intel Xeon).", "r²SCAN+rVV10 single point (16 atoms, 256 k-points, spin-polarised): 37 s on 16 vCPUs (AMD EPYC).", "Together these used 44 vCPU-minutes."]}}